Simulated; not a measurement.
{"formula": "Ag2FeSn3Se8", "space_group": "R-3m", "property": "lattice thermal conductivity", "of": {"temperature_K": 300}, "method": {"name": "harmonic phonons by finite displacements in r²SCAN", "program": "The DFT code for the forces and phonopy 4.13 for the interpolation, with our own scripts for the force constants and sums"}, "notes": ["Its magnetic state has less symmetry than its space group, as has any distortion that comes with it, which can split modes, and where it makes two kinds of one named point, the softer is listed.", "The electrons are smeared by 0.15 eV, which weakens any anomaly that comes from the Fermi surface.", "The k-points can move a metal's low modes far: in our tests a denser mesh raised one by half in one metal, and made a large imaginary one real in another.", "r²SCAN can invent an imaginary mode in a magnetic metal: in our test it gave a stable ferromagnet (hcp Co) a large one, in two programs.", "Wavevectors q are in the reciprocal axes of the conventional cell.", "The values leave out spin–orbit coupling.", "The remaining notes are on the crystal's structure and ground state.", "Without a U, r²SCAN can turn an insulating sulfide or selenide with moments into a metal, as r²SCAN did GaV₄S₈ in our tests, though most such metals had no gap in HSE06 either.", "r²SCAN can give a metal moments that are too large, or that the real one lacks, and can choose the wrong order."], "caution": "Some of these results are doubtful; see the notes after them.", "values": {"conductivity_W_per_m_K": null}, "structure": {"cell": {"a": 7.974, "c": 19.186}, "sites": [["Ag", "6c", 0, 0, 0.3896], ["Fe", "3a", 0, 0, 0], ["Sn", "9d", 0.5, 0, 0.5], ["Se", "6c", 0, 0, 0.2475], ["Se", "18h", 0.1503, 0.8497, 0.0832]], "relaxed_in": "r²SCAN", "starting_structure": "a calculated one, made by putting other elements into a structure from the Materials Project or the Crystallography Open Database and relaxing it with the learned potential PET-OMat"}, "ground_state": {"method": "r²SCAN", "program": "dft", "energy_above_hull_meV_per_atom": 12, "magnetic_order": "antiferromagnetic"}, "notes_on_the_results": {"notes": ["No conductivity was calculated, since the Boltzmann equation needs every phonon to be real.", "Harmonic force constants are symmetric, but those from this crystal's frozen waves depart from that by up to 2.3 eV/Å², where under 0.01 is usual. So the waves' forces are unsound, perhaps because the electrons didn't keep one state as the atoms moved, and they don't show whether the crystal would distort. None of the spectrum's numbers counts as a value.", "The imaginary modes weren't calculated again with more k-points, although too few can make one where the bands are steep.", "There are imaginary modes at 2 of the 6 wavevectors that were calculated. The lowest calculated mode is 366i cm⁻¹ at q = (0, 0, 3/2). It has 69% of its kinetic energy on Se, 20% on Sn and 11% on Ag, and moves the atoms mostly perpendicular to c. Se moves furthest.", "The remaining notes are on the crystal's structure and ground state.", "In its magnetic order, a distortion shifts atoms by up to 0.02 Å, which is averaged out in the structure that is given.", "Spin–orbit coupling takes the ground state's density of states at the Fermi level from 0.08 to 0.28 per eV per atom."], "on_the_method": {"known_error": "This calculation's forces are unsound, so the errors that the method had in our tests don't apply to it."}}, "run_times": {"this_property": ["r²SCAN single point, 121 runs (spin-polarised): from 45 s (28 atoms, 64 k-points) to 11 min (56 atoms, 32 k-points) on 16 vCPUs, summing to 8.1 h.", "phonopy, phonon spectrum and thermal properties from given force constants (14 atoms): 3 s on 4 vCPUs (AMD EPYC).", "phonopy, phonon density of states from given force constants (14 atoms): 2 s on 4 vCPUs (AMD EPYC).", "Together these used 129 vCPU-hours."]}}